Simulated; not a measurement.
{"formula": "Y2IrPtSi4", "space_group": "Amm2", "property": "surface energy and work function", "of": {"face": "(0 0 1)", "terminations": ["Pt, with 2 Si at 1.29 Å beneath it as cut", "Y, with Si at 1.20 Å beneath it as cut"]}, "method": {"name": "r²SCAN on a slab", "program": "dft", "known_error": "In our r²SCAN tests, work functions were 0.2 eV too low on average and up to 0.7 (37 faces of 16 crystals), and five elements' mean surface energies within 21% of measurement; compounds' are untested."}, "notes": ["The surface stress is rough: in our test on one face of a metal, it went from 0.8 to 1.9 N/m with the mesh and the thickness.", "The slab's two sides differ, so its energy and stress are their means, and any pair of numbers is in the order of the terminations.", "The slab is bare and stoichiometric. A learned potential (PET-OMat) chose its cut and starting positions, from which r²SCAN relaxed it, with its middle held. A reconstruction may have been missed, and no other thickness was tried.", "The values leave out spin–orbit coupling."], "caution": "Some of these results are doubtful; see the notes after them.", "values": {"mean_surface_energy_J_per_m2": 1.86, "work_function_eV": [4.79, 2.37], "mean_tensile_surface_stress_averaged_over_directions_N_per_m": 2.0, "outer_atoms_move_out_from_slab_middle_A": [{"Pt": -0.08}, {"Y": -0.37}]}, "structure": {"cell": {"a": 4.166, "b": 4.131, "c": 16.723}, "sites": [["Y", "2a", 0, 0, 0], ["Y", "2b", 0.5, 0, 0.2094], ["Ir", "2a", 0, 0, 0.7833], ["Pt", "2b", 0.5, 0, 0.4311], ["Si", "2a", 0, 0, 0.355], ["Si", "2a", 0, 0, 0.6435], ["Si", "2b", 0.5, 0, 0.5719], ["Si", "2b", 0.5, 0, 0.8534]], "relaxed_in": "r²SCAN", "starting_structure": "a calculated one from the Open Quantum Materials Database", "slab": {"atoms": 16, "thickness_A": 16.7, "surface_cell": {"a": 4.17, "b": 4.13, "gamma": 90.0}}}, "ground_state": {"method": "r²SCAN", "program": "dft", "energy_above_hull_meV_per_atom": 22, "magnetic_order": "none"}, "notes_on_the_results": {"notes": ["The final run, on a finer mesh than the relaxation's, leaves forces of up to 0.09 eV/Å, so the moves are rough.", "The cut breaks 23.2 Y–Pt (3.15 Å), 23.2 Y–Si (3.19 to 3.22 Å) and 5.8 Pt–Si (2.35 Å) bonds per nm², for the two new faces together.", "Another cut of this face gives 1.74 J/m², as the mean of its two sides."]}, "run_times": {"this_property": ["The learned potential PET-OMat, first guess at the structure, which DFT may not use (8 atoms): 12 s on 4 vCPUs (Intel Xeon).", "The learned potential PET-OMat, screening and relaxations of candidate slabs, 4 runs (at most 112 atoms): from 27 s (1 face) to 2.3 min (14 faces) on 16 vCPUs, summing to 3.9 min.", "r²SCAN relaxation in a fixed cell, 5 runs (cell with vacuum): from 15 s (16 atoms, 81 k-points, 5 steps) to 64 s (48 atoms, 27 k-points, 6 steps) on 16 vCPUs, summing to 3.7 min.", "r²SCAN single point, 10 runs: from 13 s (8 atoms, 1,456 k-points) to 85 s (48 atoms, 52 k-points, cell with vacuum) on 16 vCPUs, summing to 6.2 min.", "Together these used 3.7 vCPU-hours.", "These runs were for 5 cuts of its faces together."]}}